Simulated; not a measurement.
{"formula": "RbNaTiO3", "space_group": "C2/c", "property": "surface energy and band edges", "of": {"face": "(1 0 -1)", "termination": "O, with RbNaTiO at 0.14 Å beneath it as cut"}, "method": {"name": "r²SCAN on a slab, with HSE06 for the band edges that are marked so", "program": "dft", "known_error": "In our tests on ten faces, ionisation energies were on average 0.4 eV off in HSE06 and 0.8 in r²SCAN, and up to 1.1 and 1.7 too low (MgO), and seven faces' affinities 0.3 and 0.4 eV off on average, and up to 0.9 and 1.2; the surface energy is untested."}, "notes": ["The band edges are the crystal's own, and leave out the face's states in the gap.", "The cut breaks 9.2 Rb–O (2.84 to 2.95 Å), 4.6 Na–O (2.34 Å) and 4.6 Ti–O (1.98 Å) bonds per nm², besides 4.6 Rb–O (3.44 Å) contacts, for the two new faces together.", "The slab is bare and stoichiometric. A learned potential (PET-OMat) chose its cut and starting positions, from which r²SCAN relaxed it, with its middle held. A reconstruction may have been missed.", "The remaining notes are on the crystal's structure and ground state.", "In a wide-gap oxide of Ti, V, Nb, Ta, Mo or W, the gap in r²SCAN is typically 0 to 15% below the measured edge of absorption, by our tests."], "structure": {"cell": {"a": 5.879, "b": 10.965, "c": 5.54, "beta": 92.3}, "sites": [["Rb", "4e", 0, 0.2326, 0.25], ["Na", "4e", 0, 0.9244, 0.25], ["Ti", "4e", 0, 0.5517, 0.25], ["O", "4e", 0, 0.7118, 0.25], ["O", "8f", 0.2146, 0.4924, 0.4985]], "relaxed_in": "r²SCAN", "starting_structure": "a calculated one from the Materials Project", "slab": {"atoms": 108, "thickness_A": 18.5, "surface_cell": {"a": 7.91, "b": 10.96, "gamma": 90.0}}}, "values": {"surface_energy_J_per_m2": 0.65, "ionisation_energy_eV": 5.44, "electron_affinity_eV": 1.38, "ionisation_energy_hse06_eV": 6.16, "electron_affinity_hse06_eV": 0.84, "gap_at_face_eV": 3.67, "filled_surface_states_above_valence_top_eV": 0.39, "tensile_surface_stress_averaged_over_directions_N_per_m": 1.0, "outer_atoms_move_out_from_slab_middle_A": {"O": 0.08}}, "ground_state": {"method": "r²SCAN", "program": "dft", "energy_above_hull_meV_per_atom": 0, "magnetic_order": "none"}, "run_times": {"this_property": ["The learned potential PET-OMat, first guess at the structure, which DFT may not use (12 atoms): 11 s on 4 vCPUs (AMD EPYC).", "The learned potential PET-OMat, screening and relaxations of candidate slabs, 4 runs (at most 128 atoms): from 66 s (1 face) to 9.1 min (14 faces) on 16 vCPUs (AMD EPYC), summing to 13 min.", "r²SCAN relaxation in a fixed cell, 8 runs (cell with vacuum): from 10 s (24 atoms, 9 k-points, 5 steps) to 47 s (108 atoms, 6 k-points, 4 steps) on 16 vCPUs (AMD EPYC), summing to 3.6 min.", "r²SCAN single point, 8 runs (cell with vacuum): from 11 s (36 atoms, 16 k-points) to 43 s (108 atoms, 6 k-points) on 16 vCPUs (AMD EPYC), summing to 3.3 min.", "r²SCAN single point, 7 runs: from 8 s (12 atoms, 72 k-points) to 27 s (24 atoms, 16 k-points, cell with vacuum) on 4 vCPUs (AMD EPYC), summing to 2.0 min.", "r²SCAN single point with band energies, 4 runs (cell with vacuum): from 29 s (36 atoms, 16 k-points, bands at 38 k-points) to 82 s (108 atoms, 6 k-points, bands at 14 k-points) on 16 vCPUs (AMD EPYC), summing to 3.8 min.", "r²SCAN single point with band energies, 2 runs (12 atoms, bands at 1 k-point): 7 s (32 k-points) and 7 s (45 k-points) on 4 vCPUs (AMD EPYC).", "HSE06 single point with band energies (12 atoms, 32 k-points, bands at 1 k-point): 9 s on 16 vCPUs (AMD EPYC).", "HSE06 single point, 4 runs (cell with vacuum): from 20 s (24 atoms, 9 k-points) to 2.0 min (72 atoms, 4 k-points) on 16 vCPUs (AMD EPYC), summing to 4.8 min.", "Together these used 7.9 vCPU-hours.", "These runs were for 4 cuts of its faces together."]}}